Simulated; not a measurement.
{"series": "Core levels after adsorption of the compounds MF3 on fluorinated monoclinic HfO₂(-111), with 18.3 F per nm²", "what_changes": "the central atom M", "about": "These values are gathered from the members' own records, and the series may have further members that aren't given here. A pair of members is compared in the methods that have both. The methods disagree on it if two put it in opposite orders, each by more than any stated margin, and it's otherwise too close to tell if one is within that margin. Signs are counted likewise. A percentage is null where the mean size is within the margin. Agreement between methods doesn't show that they're right.", "quantities": [{"quantity": "shift of the named atom's line from the free molecule's, in eV", "methods_and_checks": ["Plane-wave PAW DFT in VASP 6.6.1, as the difference of total energies with and without a core hole, corrected on a surface for the hole's periodic images. Each functional takes the same structure, which r²SCAN+rVV10 in our DFT code relaxed, mostly from a learned potential's proposal. Each element's binding energies are tied to one measured line, so the functionals' agreement on their size shows little, and it's their changes between members that test them. The runs have a frozen core, and on our test molecules r²SCAN's 2p shifts of Al, Si, P and S were on average 6 to 7% larger than all-electron PySCF's, by up to 0.6 eV, and some metals' were off by as large a share or more. A small shift whose initial- and final-state parts nearly cancel can be off by a larger one. A member with unlike atoms of an element gives the sort that its note names. Unless the quantity names an element, that atom can be of another element from one member to the next, as the one that binds comes first. Outside metals each face has its own zero, its vacuum level, so a change of binding energy between faces includes that of their potentials, and spectra wouldn't show it as it stands. Members can differ in their site and coverage, and their own records have the known errors."], "members": [{"member": "BF3", "note": "1s of B in BF3, bonded to 3 F, and to F of the surface; counted from free BF3's B bonded to 3 F; its sort is unchecked against measurements", "r²SCAN": -1.35, "HSE06": -1.32, "PBEsol": -1.43}, {"member": "ClF3", "note": "1s of F in ClF3, bonded to Hf of the surface; counted from free ClF3's F bonded to Cl (the one at 692.36 eV in r²SCAN, 1.71 Å from its heavy neighbour); its own record has a doubt; its sort is unchecked against measurements", "r²SCAN": -0.71, "HSE06": -0.62, "PBEsol": -0.83}], "agreement": {"margin": 0.1, "all methods": {"on_each_member's_sign": {"agree": 2, "disagree": 0}, "on_each_pair's_order": {"agree": 1, "disagree": 0}}, "HSE06 against r²SCAN": {"on_each_member's_sign": {"agree": 2, "disagree": 0}, "on_each_pair's_order": {"agree": 1, "disagree": 0}, "mean_difference": 0.06, "mean_absolute_difference_as_percent_of_the_mean_size": 5.8, "mean_absolute_difference_in_changes_between_members_as_percent_of_their_mean_size": 9.4}, "PBEsol against r²SCAN": {"on_each_member's_sign": {"agree": 2, "disagree": 0}, "on_each_pair's_order": {"agree": 1, "disagree": 0}, "mean_difference": -0.1, "mean_absolute_difference_as_percent_of_the_mean_size": 9.7, "mean_absolute_difference_in_changes_between_members_as_percent_of_their_mean_size": 6.3}}}, {"quantity": "F 1s binding energy from the clean face's vacuum level, in eV", "methods_and_checks": ["Plane-wave PAW DFT in VASP 6.6.1, as the difference of total energies with and without a core hole, corrected on a surface for the hole's periodic images. Each functional takes the same structure, which r²SCAN+rVV10 in our DFT code relaxed, mostly from a learned potential's proposal. Each element's binding energies are tied to one measured line, so the functionals' agreement on their size shows little, and it's their changes between members that test them. The runs have a frozen core, and on our test molecules r²SCAN's 2p shifts of Al, Si, P and S were on average 6 to 7% larger than all-electron PySCF's, by up to 0.6 eV, and some metals' were off by as large a share or more. A small shift whose initial- and final-state parts nearly cancel can be off by a larger one. A member with unlike atoms of an element gives the sort that its note names. Unless the quantity names an element, that atom can be of another element from one member to the next, as the one that binds comes first. Outside metals each face has its own zero, its vacuum level, so a change of binding energy between faces includes that of their potentials, and spectra wouldn't show it as it stands. Members can differ in their site and coverage, and their own records have the known errors."], "members": [{"member": "BF3", "note": "1s of F in BF3, bonded to B, and to Hf of the surface; its sort is unchecked against measurements", "r²SCAN": 693.39, "HSE06": 693.4, "PBEsol": 693.23}, {"member": "ClF3", "note": "1s of F in ClF3, bonded to Hf of the surface; its own record has a doubt; its sort is unchecked against measurements", "r²SCAN": 691.65, "HSE06": 691.61, "PBEsol": 691.62}], "agreement": {"margin": 0.1, "all methods": {"on_each_member's_sign": {"agree": 2, "disagree": 0}, "on_each_pair's_order": {"agree": 1, "disagree": 0}}, "HSE06 against r²SCAN": {"on_each_member's_sign": {"agree": 2, "disagree": 0}, "on_each_pair's_order": {"agree": 1, "disagree": 0}, "mean_difference": -0.015, "mean_absolute_difference_as_percent_of_the_mean_size": 0.0, "mean_absolute_difference_in_changes_between_members_as_percent_of_their_mean_size": 2.9}, "PBEsol against r²SCAN": {"on_each_member's_sign": {"agree": 2, "disagree": 0}, "on_each_pair's_order": {"agree": 1, "disagree": 0}, "mean_difference": -0.095, "mean_absolute_difference_as_percent_of_the_mean_size": 0.0, "mean_absolute_difference_in_changes_between_members_as_percent_of_their_mean_size": 7.5}}}, {"quantity": "shift from the substrate's own line, of a surface atom that the species has changed, in eV", "methods_and_checks": ["Plane-wave PAW DFT in VASP 6.6.1, as the difference of total energies with and without a core hole, corrected on a surface for the hole's periodic images. Each functional takes the same structure, which r²SCAN+rVV10 in our DFT code relaxed, mostly from a learned potential's proposal. Each element's binding energies are tied to one measured line, so the functionals' agreement on their size shows little, and it's their changes between members that test them. The runs have a frozen core, and on our test molecules r²SCAN's 2p shifts of Al, Si, P and S were on average 6 to 7% larger than all-electron PySCF's, by up to 0.6 eV, and some metals' were off by as large a share or more. A small shift whose initial- and final-state parts nearly cancel can be off by a larger one. A member with unlike atoms of an element gives the sort that its note names. Unless the quantity names an element, that atom can be of another element from one member to the next, as the one that binds comes first. Outside metals each face has its own zero, its vacuum level, so a change of binding energy between faces includes that of their potentials, and spectra wouldn't show it as it stands. Members can differ in their site and coverage, and their own records have the known errors."], "members": [{"member": "BF3", "note": "4f7/2 of surface Hf bonded to 3 O and 4 F, and to F of the species; its sort is unchecked against measurements", "r²SCAN": 1.11, "HSE06": 1.15, "PBEsol": 1.05}, {"member": "ClF3", "note": "4f7/2 of surface Hf bonded to 3 O and 4 F, and to F of the species; its own record has a doubt; its sort is unchecked against measurements", "r²SCAN": 1.01, "HSE06": 1.04, "PBEsol": 0.96}], "agreement": {"margin": 0.1, "all methods": {"on_each_member's_sign": {"agree": 2, "disagree": 0}, "on_each_pair's_order": {"agree": 0, "disagree": 0, "too_close_to_tell": 1}}, "HSE06 against r²SCAN": {"on_each_member's_sign": {"agree": 2, "disagree": 0}, "on_each_pair's_order": {"agree": 0, "disagree": 0, "too_close_to_tell": 1}, "mean_difference": 0.035, "mean_absolute_difference_as_percent_of_the_mean_size": 3.3, "mean_absolute_difference_in_changes_between_members_as_percent_of_their_mean_size": 10.0}, "PBEsol against r²SCAN": {"on_each_member's_sign": {"agree": 2, "disagree": 0}, "on_each_pair's_order": {"agree": 0, "disagree": 0, "too_close_to_tell": 1}, "mean_difference": -0.055, "mean_absolute_difference_as_percent_of_the_mean_size": 5.2, "mean_absolute_difference_in_changes_between_members_as_percent_of_their_mean_size": 10.0}}}]}